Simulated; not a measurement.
{"formula": "TiVMoMn", "space_group": "P4mm", "property": "plasma frequency and Fermi velocity", "method": {"name": "r²SCAN", "program": "The DFT code and BoltzTraP2 26.3.1", "known_error": "In our tests on 28 metals, its plasma frequencies missed the measured ones by 13% in the median and were mostly too high, most of all in the magnets Fe and FeSn, at 1.7 and 2.6 times the measured."}, "notes": ["BoltzTraP2 interpolated the bands from 408 irreducible k-points. The sums over the Fermi surface are at 300 K, without spin–orbit coupling. The plasma frequency is Drude's, unscreened. All electrons are taken to have one mean free path λ, which isn't calculated. Correlations that make electrons heavier are left out.", "These are the figures of the magnetic order that is given, and can change much with that order.", "The remaining notes are on the crystal's structure and ground state.", "r²SCAN can give a metal moments that are too large, or that the real one lacks, and can choose the wrong order."], "values": {"plasma_frequency_eV": 3.59, "rms_fermi_velocity_1e5_m_per_s": 2.41, "resistivity_times_mean_free_path_1e-16_ohm_m2": 10.5, "lowest_plasma_frequency_eV": 1.35, "highest_plasma_frequency_eV": 4.29, "resistivity_times_mean_free_path_along_best_axis_1e-16_ohm_m2": 7.46, "resistivity_times_mean_free_path_along_worst_axis_1e-16_ohm_m2": 56.0}, "structure": {"cell": {"a": 3.085, "c": 6.191}, "sites": [["Ti", "1a", 0, 0, 0], ["V", "1a", 0, 0, 0.5076], ["Mo", "1b", 0.5, 0.5, 0.7437], ["Mn", "1b", 0.5, 0.5, 0.2652]], "relaxed_in": "r²SCAN", "starting_structure": "a calculated one from the Alexandria database"}, "ground_state": {"method": "r²SCAN", "program": "dft", "energy_above_hull_meV_per_atom": 74, "magnetic_order": "antiferromagnetic"}, "notes_on_the_results": {"notes": ["The plasma frequency is 4.29 eV in the ab plane and 1.35 along c, with a root mean square of 3.59. On their own k-mesh, these sums have 1.25 states per eV and atom at the Fermi level.", "The resistivity times λ is 7.46 × 10⁻¹⁶ Ω m² in the ab plane and 56.0 along c, with a harmonic mean of 10.5."]}, "run_times": {"this_property": ["r²SCAN single point with band energies, 5 runs (8 atoms, 1,800 k-points, spin-polarised): from 19 s (bands at 180 k-points) to 33 s (bands at 320 k-points) on 16 vCPUs, summing to 2.3 min.", "BoltzTraP2, band interpolation and Boltzmann transport, 3 runs (8 atoms, 20 bands): from 9 s (180 irreducible k-points) to 12 s (408 irreducible k-points) on 4 vCPUs (AMD EPYC), summing to 31 s.", "Together these used 39 vCPU-minutes."]}}